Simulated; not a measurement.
{"formula": "CaV2O6", "space_group": "C2/m", "property": "infrared spectrum", "method": {"name": "r²SCAN, from the harmonic vibrations at Γ and the Born charges", "program": "dft", "known_error": "In our tests of r²SCAN on 200 measured infrared and Raman lines of 41 crystals, half of the frequencies were within 1.6% and nine in ten within 7%, soft ones worst, but no intensity was compared with a measurement."}, "notes": ["By symmetry, the optical modes are 8Ag + 4Bg, seen in Raman spectra alone; and 4Au + 8Bu, seen in infrared spectra alone.", "Only a few kinds of bond are examined in naming a mode's motion, so it may also stretch others.", "The lines are at their harmonic, transverse frequencies. Stability away from Γ wasn't calculated. Intensities are areas, averaged over directions and for a mole of the formula as it's written. A relative one has the largest as 100, and is null where symmetry forbids the line. Brackets give the direction of the field that is absorbed. Only the main shares of the kinetic energy are given.", "The remaining notes are on the crystal's structure and ground state.", "A crystal with this formula and space group has been made, but this one began from another, predicted structure, and needn't have the same arrangement of atoms.", "In our tests on thirteen oxides of pentavalent V, the gap in r²SCAN was from 13% narrower than the measured one to 30% wider, and more often wider."], "caution": "Some of these results are doubtful; see the notes after them.", "structure": {"cell": {"a": 9.358, "b": 3.579, "c": 7.126, "beta": 111.8}, "sites": [["Ca", "2a", 0, 0, 0], ["V", "4i", 0.1883, 0, 0.6384], ["O", "4i", 0.0308, 0, 0.6928], ["O", "4i", 0.3026, 0, 0.4349], ["O", "4i", 0.3318, 0, 0.8645]], "relaxed_in": "r²SCAN", "starting_structure": "a calculated one from the Alexandria database"}, "values": {"infrared_active_lines": 12, "strongest_line_cm-1": 789, "its_intensity_km_per_mol": 2953, "total_intensity_km_per_mol": 11869, "highest_polar_longitudinal_frequency_cm-1": 984, "lines": [{"frequency_cm-1": 137, "symmetry": "Ag", "relative_intensity": null, "raman_active": true, "kinetic_energy": "V 57%, O 43%"}, {"frequency_cm-1": 137, "symmetry": "Bu (⊥ b)", "relative_intensity": 13, "raman_active": false, "kinetic_energy": "O 70%, Ca 26%"}, {"frequency_cm-1": 162, "symmetry": "Bg", "relative_intensity": null, "raman_active": true, "kinetic_energy": "V 88%"}, {"frequency_cm-1": 167, "symmetry": "Au (∥ b)", "relative_intensity": 0, "raman_active": false, "kinetic_energy": "Ca 64%, V 19%, O 17%"}, {"frequency_cm-1": 186, "symmetry": "Bu (⊥ b)", "relative_intensity": 9, "raman_active": false, "kinetic_energy": "Ca 72%, O 21%"}, {"frequency_cm-1": 206, "symmetry": "Ag", "relative_intensity": null, "raman_active": true, "kinetic_energy": "O 77%, V 23%"}, {"frequency_cm-1": 242, "symmetry": "Bg", "relative_intensity": null, "raman_active": true, "kinetic_energy": "O 94%"}, {"frequency_cm-1": 261, "symmetry": "Au (∥ b)", "relative_intensity": 48, "raman_active": false, "kinetic_energy": "O 71%, V 29%"}, {"frequency_cm-1": 280, "symmetry": "Bu (⊥ b)", "relative_intensity": 13, "raman_active": false, "kinetic_energy": "Ca 54%, O 41%"}, {"frequency_cm-1": 294, "symmetry": "Ag", "relative_intensity": null, "raman_active": true, "kinetic_energy": "O 81%, V 19%"}, {"frequency_cm-1": 340, "symmetry": "Bu (⊥ b)", "relative_intensity": 3, "raman_active": false, "kinetic_energy": "O 75%"}, {"frequency_cm-1": 356, "symmetry": "Ag", "relative_intensity": null, "raman_active": true, "kinetic_energy": "O 66%, V 34%"}, {"frequency_cm-1": 359, "symmetry": "Bg", "relative_intensity": null, "raman_active": true, "kinetic_energy": "O 96%"}, {"frequency_cm-1": 362, "symmetry": "Au (∥ b)", "relative_intensity": 70, "raman_active": false, "kinetic_energy": "O 75%, Ca 18%"}, {"frequency_cm-1": 401, "symmetry": "Bu (⊥ b)", "relative_intensity": 5, "raman_active": false, "kinetic_energy": "O 89%"}, {"frequency_cm-1": 456, "symmetry": "Au (∥ b)", "relative_intensity": 84, "raman_active": false, "kinetic_energy": "O 96%", "motion": "stretches V–O"}, {"frequency_cm-1": 468, "symmetry": "Ag", "relative_intensity": null, "raman_active": true, "kinetic_energy": "O 88%"}, {"frequency_cm-1": 503, "symmetry": "Ag", "relative_intensity": null, "raman_active": true, "kinetic_energy": "O 93%"}, {"frequency_cm-1": 537, "symmetry": "Bu (⊥ b)", "relative_intensity": 13, "raman_active": false, "kinetic_energy": "O 66%, V 31%"}, {"frequency_cm-1": 673, "symmetry": "Bg", "relative_intensity": null, "raman_active": true, "kinetic_energy": "O 99%", "motion": "stretches V–O"}, {"frequency_cm-1": 789, "symmetry": "Bu (⊥ b)", "relative_intensity": 100, "raman_active": false, "kinetic_energy": "O 74%, V 26%", "motion": "stretches V–O"}, {"frequency_cm-1": 861, "symmetry": "Ag", "relative_intensity": null, "raman_active": true, "kinetic_energy": "O 70%, V 30%", "motion": "stretches V–O"}, {"frequency_cm-1": 884, "symmetry": "Bu (⊥ b)", "relative_intensity": 43, "raman_active": false, "kinetic_energy": "O 84%, V 16%", "motion": "stretches V–O"}, {"frequency_cm-1": 937, "symmetry": "Ag", "relative_intensity": null, "raman_active": true, "kinetic_energy": "O 83%, V 17%", "motion": "stretches V–O"}]}, "ground_state": {"method": "r²SCAN", "program": "dft", "energy_above_hull_meV_per_atom": 7, "magnetic_order": "none"}, "notes_on_the_results": {"notes": ["The second strongest line, at 456 cm⁻¹, is 84% as strong as the strongest, so a small error could make them change places.", "The Born charges, as means over directions and each element's atoms, are 2.89 for Ca, 5.13 for V and −2.19 for O. A line's dipole needn't follow from the mean Born charges, since their principal values run from 3.35 to 6.71 for V and from −5.55 to −0.76 for O.", "The remaining notes are on the crystal's structure and ground state.", "The crystal lies 7 meV per atom above another structure of this formula, one from the Materials Project in space group C2/m too but 14% larger in volume."]}, "run_times": {"this_property": ["r²SCAN DFPT Γ-point phonons, permittivity and Born charges with their ground state (9 atoms, 100 k-points, further k-points of its own for the field's response): 13 s on 16 vCPUs (AMD EPYC)."]}}